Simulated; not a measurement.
{"formula": "ReRh2Pt2", "space_group": "I4/mmm", "property": "electric field gradients and quadrupole couplings", "method": {"name": "r²SCAN", "program": "dft", "known_error": "These runs use's own PAW data, which differ from the ground state's."}, "notes": ["The gradients are for atoms at rest. Vzz is the tensor's principal value of largest size. A coupling is the size of eQVzz/h, for the isotope's tabulated quadrupole moment Q (Stone, IAEA, INDC(NDS)-0833, 2021).", "Spin–orbit coupling is left out, which can move the gradients at and beside Re and Pt. In our tests it moved some heavy elements' by next to nothing, and Bi's in Bi₂Se₃ by over half.", "We haven't compared a gradient at Pt with measurement, so the known error doesn't cover it."], "caution": "Some of these results are doubtful; see the notes after them.", "values": {"sites": {"Re": {"Vzz_1e21_V_per_m2": 0.21, "asymmetry": 0.0, "Vzz_axis": "along c", "isotope": "187Re", "quadrupole_coupling_size_MHz": 9.9, "highest_NQR_line_MHz": 2.97}, "Rh": {"Vzz_1e21_V_per_m2": 0.96, "asymmetry": 0.0}, "Pt": {"Vzz_1e21_V_per_m2": 2.43, "asymmetry": 0.0}}}, "structure": {"cell": {"a": 2.719, "c": 19.63}, "sites": [["Re", "2a", 0, 0, 0], ["Rh", "4e", 0, 0, 0.4062], ["Pt", "4e", 0, 0, 0.1975]], "relaxed_in": "r²SCAN", "starting_structure": "a calculated one from the Alexandria database"}, "ground_state": {"method": "r²SCAN", "program": "dft", "energy_above_hull_meV_per_atom": 18, "magnetic_order": "none"}, "notes_on_the_results": {"notes": ["At Re, a coarser mesh of k-points changes the gradient by 18%.", "By Löwdin's projections in the DFT code, Re's d orbitals hold 5.83 electrons, and dxy + dx²−y² − (dxz + dyz)/2 − dz² is +0.06, with z along the axis of Vzz. These counts move charge from anions to cations, so they compare only between sites with like neighbours, and to about 0.03 electron. A positive imbalance makes Vzz more positive, but uneven p orbitals, which aren't counted, often outweigh it.", "The gradient at Pt is what is left of large parts that cancel.", "At Rh and Pt, a coarser mesh of k-points may change the gradient by up to a quarter, or by 0.04 × 10²¹ V/m² where it is small."]}, "run_times": {"this_property": ["r²SCAN single point with electric field gradients (5 atoms, 5,400 k-points): 97 s on 4 vCPUs (Intel Xeon).", "r²SCAN single point with electric field gradients on a coarser k-mesh as a check (5 atoms, 2,592 k-points): 25 s on 4 vCPUs (Intel Xeon).", "r²SCAN single point (5 atoms, 1,323 k-points): 20 s on 4 vCPUs (Intel Xeon).", "Together these used 9.5 vCPU-minutes."]}}